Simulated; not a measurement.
{"formula": "BaY2MgO5", "space_group": "Immm", "property": "dielectric response", "method": {"name": "r²SCAN perturbation theory, at 0 K", "program": "dft", "known_error": "In our tests against measurements, in r²SCAN, electronic permittivities of main-group and closed-shell compounds were typically 4% too high (65 crystals), and static ones from 20 to 40 were 16% off (20, mostly measured at room temperature)."}, "notes": ["The indices and the reflectance, at normal incidence, hold well below the gap and above the vibrations, and the polarisability is by Clausius and Mossotti's relation. A single permittivity is a mean over directions, and the single index and the reflectance follow from the mean electronic permittivity. The principal indices are listed lowest first, and the birefringence is their spread.", "Tensors have x along a and y in the plane of a and b, and a Born tensor is that of the atom at its site's listed position, with a row for each direction of the field. An element's sites are numbered in the structure's order.", "The listed frequencies are harmonic, at Γ and transverse, with each degenerate set given once. Stability away from Γ wasn't calculated.", "The remaining notes are on the crystal's structure and ground state.", "The gap in r²SCAN is typically 20 to 30% too narrow, by our tests."], "caution": "Some of these results are doubtful; see the notes after them.", "values": {"static_permittivity": 22.8, "electronic_permittivity": 3.98, "ionic_permittivity": 18.8, "refractive_index": 2.0, "principal_refractive_indices": [1.983, 1.994, 2.011], "birefringence": 0.028, "reflectance_below_the_gap": 0.111, "electronic_polarisability_Å3_per_formula_unit": 14.7, "static_permittivity_tensor": [[25.7, 0, 0], [0, 24.9, 0], [0, 0, 17.7]], "electronic_permittivity_tensor": [[3.93, 0, 0], [0, 4.04, 0], [0, 0, 3.98]], "born_charges_e": [{"site": "Ba", "mean": 2.82, "tensor": [[2.74, 0, 0], [0, 3.07, 0], [0, 0, 2.65]]}, {"site": "Y", "mean": 3.58, "tensor": [[3.48, 0, 0], [0, 3.62, 0], [0, 0, 3.63]]}, {"site": "Mg", "mean": 2.01, "tensor": [[1.82, 0, 0], [0, 1.9, 0], [0, 0, 2.32]]}, {"site": "O1", "mean": -2.35, "tensor": [[-1.92, 0, 0], [0, -2.08, 0], [0, 0, -3.04]]}, {"site": "O2", "mean": -2.41, "tensor": [[-2.4, 0, 0], [0, -2.53, 0.18], [0, 0.25, -2.3]]}], "infrared_active_frequencies_cm-1": [58, 90, 114, 134, 215, 222, 296, 307, 358, 376, 397, 424, 596, 827], "permittivity_that_each_adds": [3.24, 2.41, 1.31, 1.43, 0.61, 3.56, 2.66, 2.39, 0.48, 0.41, 0.1, 0.11, 0.01, 0.06], "other_optical_frequencies_cm-1": [158, 165, 231, 232, 270, 323, 334, 426, 434, 530], "highest_polar_longitudinal_frequency_cm-1": 851}, "structure": {"cell": {"a": 3.769, "b": 5.78, "c": 11.361}, "sites": [["Ba", "2a", 0, 0, 0], ["Y", "4j", 0.5, 0, 0.2953], ["Mg", "2c", 0.5, 0.5, 0], ["O", "2d", 0.5, 0, 0.5], ["O", "8l", 0, 0.2398, 0.3514]], "relaxed_in": "r²SCAN", "starting_structure": "a calculated one, made by putting other elements into a structure from the Materials Project or the Crystallography Open Database and relaxing it with the learned potential PET-OMat"}, "ground_state": {"method": "r²SCAN", "program": "dft", "energy_above_hull_meV_per_atom": 21, "magnetic_order": "none"}, "notes_on_the_results": {"notes": ["The k-mesh may be coarse for the vibrations. It wasn't refined further, since a small error in their forces would change the static permittivity by under 4%.", "Of the 18.8 that the ions add to the mean permittivity, 3.56 comes from the vibration at 222 cm⁻¹ (kinetic energy 54% O, 35% Y and 10% Mg), 3.24 from that at 58 cm⁻¹ (67% Ba and 22% Y) and 2.66 from that at 296 cm⁻¹ (49% Mg and 47% O). The polar vibrations' mean frequency, weighted by what each adds and taken over inverse squares, is 109 cm⁻¹.", "The lowest optical vibration's kinetic energy is 67% Ba and 22% Y, and the highest one's 65% O and 35% Mg.", "The structure's symmetry forbids piezoelectricity."]}, "run_times": {"this_property": ["r²SCAN DFPT Γ-point phonons, permittivity and Born charges with their ground state (9 atoms, 64 k-points, further k-points of its own for the field's response): 16 s on 16 vCPUs (AMD EPYC)."]}}